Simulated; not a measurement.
{"formula": "TiSb3(PO4)6", "space_group": "R3", "property": "altermagnetism and spin splitting", "method": {"name": "r²SCAN+U (U = 1.4 eV on Ti)", "program": "dft", "known_error": "Its classing of a given order agreed with a second analysis for all 137 antiferromagnets in our tests, so it is as sure as the calculated order and structure."}, "notes": ["These values belong to the calculated collinear order, which may well not be the real one, and another order would have others.", "The values leave out spin–orbit coupling.", "The remaining notes are on the crystal's structure and ground state.", "r²SCAN+U can choose the wrong magnetic order, or give one to a crystal that really has none."], "caution": "The crystal's structure or ground state is in some doubt; see the notes after the results.", "structure": {"cell": {"a": 8.339, "c": 22.813}, "sites": [["Ti", "3a", 0, 0, 0.0012], ["Sb", "3a", 0, 0, 0.2055], ["Sb", "3a", 0, 0, 0.5085], ["Sb", "3a", 0, 0, 0.7164], ["P", "9b", 0.0073, 0.2916, 0.1084], ["P", "9b", 0.0007, 0.7107, 0.607], ["O", "9b", -0.0446, 0.1735, 0.7713], ["O", "9b", 0.0162, 0.2001, 0.052], ["O", "9b", 0.0732, 0.8563, 0.2543], ["O", "9b", 0.0838, 0.8623, 0.5584], ["O", "9b", 0.1887, 0.4448, 0.8246], ["O", "9b", 0.1529, 0.7053, 0.3299], ["O", "9b", 0.1396, 0.6471, 0.6172], ["O", "9b", 0.2067, 0.4445, 0.1255]], "relaxed_in": "r²SCAN+U (U = 1.4 eV on Ti)", "starting_structure": "a calculated one from the Materials Project"}, "values": {"is_altermagnet": false, "largest_spin_moment_within_a_sphere_μB": 0.19}, "ground_state": {"method": "r²SCAN+U", "program": "dft", "energy_above_hull_meV_per_atom": 20, "magnetic_order": "antiferromagnetic", "kind_of_order_is_decided_in_this_method": false}, "notes_on_the_results": {"notes": ["In the calculated order, spins are opposed in 2/3 of the Sb3–Sb3 pairs at 8.34 Å and in 2/3 at 9.00 Å. An element's sites are numbered as they come in the structure. The real crystal's pattern can be another.", "It isn't an altermagnet, since a translation takes one spin's atoms to the other's, which makes the two spins' bands the same at every k-point. None of the orders that were searched is one.", "The remaining notes are on the crystal's structure and ground state.", "The crystal's relaxation moved far from the starting structure.", "Started from a learned potential's guess instead, DFT relaxes the crystal into another form, with space group R3 and 13.22 Å³ per atom, which is 4 meV per atom lower.", "Where a spin is spread over several atoms, as here, the gap in r²SCAN+U was mostly from a tenth to nearly all of HSE06's in our tests."]}}